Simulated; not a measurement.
{"formula": "HgCd2Te3", "space_group": "Cc", "property": "large polarons", "method": {"name": "r²SCAN+rVV10, by Fröhlich's model and Feynman's solution of it, from the band masses, the Born charges and the vibrations at Γ, with the response to a field in r²SCAN", "program": "dft", "known_error": "In our tests on six simple semiconductors and halides, the electrons' coupling lay within 20% of the value that follows from measurements in five (listed by Devreese, arXiv:cond-mat/0004497) and was half of it in CuCl (whose measured phonon we took from memory), and holes, edges of d or f bands and compounds of Pb, Bi or Po weren't tested."}, "notes": ["Spin–orbit coupling is left out. Where an edge is made of the levels of Hg or Te, other than s levels, it can change that carrier's mass severalfold, and the other values change with the mass.", "Masses are in electron masses, at the polar phonons' energy from each band edge, and α is the Fröhlich coupling. The model leaves out short-range forces, which can trap a carrier whatever its α.", "The remaining notes are on the crystal's structure and ground state.", "The ground state's two gaps alone don't show whether spin–orbit coupling has inverted the bands.", "Without spin–orbit coupling, a narrow gap in r²SCAN+rVV10 of a compound of Sb, Te, Hg or Tl can be too wide as well as too narrow.", "With spin–orbit coupling a gap in r²SCAN+rVV10 is usually too narrow, unless the bands are inverted, so it needn't be nearer the real one than the gap without."], "caution": "Some of these results are doubtful; see the notes after them.", "values": {"electron_frohlich_coupling": null, "electron_polaron_binding_meV": null, "electron_polaron_mass_m_e": null, "hole_frohlich_coupling": null, "hole_polaron_binding_meV": null, "hole_polaron_mass_m_e": null, "mean_longitudinal_polar_phonon_meV": null}, "structure": {"cell": {"a": 7.985, "b": 13.828, "c": 7.989, "beta": 109.52}, "sites": [["Hg", "4a", 0, 0.0832, 0], ["Cd", "4a", -0.0007, 0.4168, 0.0005], ["Cd", "4a", 0.0005, 0.25, 0.5005], ["Te", "4a", 0.3751, 0.2497, 0.6261], ["Te", "4a", 0.3744, 0.4164, 0.1247], ["Te", "4a", 0.3759, 0.0835, 0.126]], "relaxed_in": "r²SCAN+rVV10", "starting_structure": "a calculated one from the Alexandria database"}, "ground_state": {"method": "r²SCAN+rVV10", "program": "dft", "energy_above_hull_meV_per_atom": 4, "magnetic_order": "none"}, "notes_on_the_results": {"notes": ["A polar vibration is so soft that the coupling depends on small errors in the forces. The lowest polar one lies at 20 cm⁻¹, and its kinetic energy is 55% Hg, 31% Te and 14% Cd. Adding (2.5 meV)² to the square of each vibration's energy changes the coupling by more than our limit of 8%.", "ε∞ is 9.21 and ε₀ is 13.8, and 1/ε∞ − 1/ε₀, as a mean over directions, is 0.0359. The longitudinal polar modes that screen most lie between 5 and 20 meV. One mean stands for them only roughly. Of all this, only ε∞ counts as a value.", "Electrons, at Γ: the conductivity mass is 0.052, and α uses ⟨√m⟩² = 0.052. Summed over the polar modes, α is 0.25, and with a mean phonon of 16 meV the length √(ħ/2mω) is 68.5 Å. The polaron is bound by 3.9 meV, and its mass is 0.054. None of these numbers for the electrons counts as a value, since they rest on that soft vibration.", "Holes, at Γ: the conductivity mass is 0.55, and α uses ⟨√m⟩² = 0.45, over 3 bands. Summed over the polar modes, α is 0.74, and with a mean phonon of 16 meV the length √(ħ/2mω) is 23.4 Å. The polaron is bound by 11.5 meV, and its mass is 0.62. By direction and band, the masses run from about 0.048 to 1.7 or more, so one mass stands for them only roughly. None of these numbers for the holes counts as a value, since they rest on that soft vibration.", "With so narrow a calculated gap, ε∞ and a light band's mass can be far off, and the polarons' values with them."]}, "run_times": {"this_property": ["r²SCAN+rVV10 finite-difference Γ-point phonons with their ground state (12 atoms, 96 k-points): 8.7 min on 16 vCPUs (AMD EPYC).", "r²SCAN DFPT permittivity and Born charges with their ground state (12 atoms, 96 k-points, further k-points of its own for the field's response): 4.5 min on 16 vCPUs (AMD EPYC).", "r²SCAN+rVV10 single point with band energies, 2 runs (12 atoms, 63 k-points): 15 s (bands at 8 k-points) and 30 s (bands at 105 k-points) on 16 vCPUs (AMD EPYC).", "Together these used 3.7 vCPU-hours."]}}